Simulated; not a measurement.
{"formula": "CuSbSe2", "space_group": "Pnma", "property": "point defect", "of": {"defect": "Sb on Se's site", "site": ["Se", "4c", 0.1213, 0.25, 0.3236]}, "method": {"name": "r²SCAN+rVV10 supercell at one k-point, searched from several starting structures in PBEsol, corrected for its size, and set against HSE06's band edges", "program": "VASP 6.6.1, with our DFT code for the band edges and the permittivity, and pydefect 0.10.1 for the correction", "known_error": "This sort of defect wasn't checked systematically, but donors' levels deeper than 0.1 eV were 0.4 eV from measured ones on average, and anion vacancies' 0.6 eV; formation energies were 0.5 eV off for Schottky and Frenkel pairs, nearly all in halides, and a like calculation of neutral oxygen vacancies was 0.8 eV off."}, "notes": ["Only the nearest neighbours are listed, so longer bonds may be left out.", "The remaining notes are on the crystal's structure and ground state.", "r²SCAN+rVV10 puts Cu's and Ag's filled d levels too high, so such a compound's gap is typically 0.6 to 1.1 eV too narrow, and can close."], "caution": "Some of these results are doubtful; see the notes after them.", "structure": {"cell": {"a": 6.347, "b": 3.969, "c": 14.923}, "sites": [["Cu", "4c", 0.2462, 0.25, 0.1716], ["Sb", "4c", 0.2749, 0.25, 0.9404], ["Se", "4c", 0.1213, 0.25, 0.3236], ["Se", "4c", 0.3756, 0.25, 0.5972]], "relaxed_in": "r²SCAN+rVV10", "starting_structure": "a calculated one from the Materials Project"}, "values": {"host_band_gap_eV": 1.21, "stable_charges": [0, -1], "transition_levels": [{"charges": "0/-1", "above_valence_band_eV": 0.1, "below_conduction_band_eV": 1.1}], "formation_energy_with_fermi_level_at_valence_band_top_eV": {"0": 1.12, "-1": 1.22}, "formation_energy_with_fermi_level_in_mid_gap_eV": 0.62, "growth_for_these_energies": {"favours_the_defect": "most", "chemical_potentials_from_elements_at_0_K_eV": {"Sb": 0.0, "Se": -0.49}, "in_equilibrium_with": ["elemental Cu", "elemental Sb"]}, "opposite_growth": {"chemical_potentials_from_elements_at_0_K_eV": {"Sb": -0.34, "Se": -0.25}, "in_equilibrium_with": ["solid Cu₃Se₂ from the Materials Project", "solid Sb₂Se₃ from the Materials Project"], "adds_to_formation_energy_eV": 0.58}, "unpaired_electrons": {"0": 1, "-1": 0}}, "ground_state": {"method": "r²SCAN+rVV10", "program": "our DFT code", "energy_above_hull_meV_per_atom": 0, "magnetic_order": "none"}, "notes_on_the_results": {"notes": ["Charges from +1 to −1 were calculated, in a supercell of 64 atoms whose images lie 10.2 Å apart. There, at one mean-value k-point, away from Γ, VASP relaxed nine defect structures with PBEsol, and then, with r²SCAN+rVV10, the best at each charge that the defect held. A relaxation stops, often at its first step in the second functional, once it is predicted to gain under 4 meV more in the first or 8 meV in the second, and that gain is counted. One that runs out of steps may have up to 50 meV left. The size correction (after Kumagai and Oba) uses a static permittivity of 16 to 55 by axis. Of two sites it is on the one that is lowest at a charge of −1, by 0.04 eV in PBEsol. Its other charges were started only there, and on another site its levels may differ.", "Aligned by the mean electrostatic potential, HSE06's valence-band top lies 0.41 eV below r²SCAN+rVV10's, and its conduction-band bottom 0.09 eV above r²SCAN+rVV10's, whose gap is 0.70 eV with the supercell's settings. These values leave out spin–orbit coupling, which narrows the ground state's gap by 0.04 eV. Unless it is said below, a deep level stays put while those edges move, so its depth changes by that edge's shift.", "At a charge of 0 the hole has a wide orbital made of the band's own states, so that hole's energy is counted from the valence-band top, and moves with it from r²SCAN to HSE06.", "At a charge of −1, it has 2 Cu at 2.51 Å and 2 Sb at 2.81 Å, where Se had 2 Cu at 2.39 Å and 2 Sb at 2.72 Å. At a charge of 0, with one unpaired electron, it has 2 Cu at 2.51 Å and 2 Sb at 2.80 Å, where Se had 2 Cu at 2.39 Å and 2 Sb at 2.72 Å.", "These further numbers aren't settled. A state at a charge of +1 isn't counted, since a carrier is too loosely held for this method to be trusted on its energy. If it is counted, then by r²SCAN+rVV10's own states, at +1, 0 and −1, (+1/0) lies 0.03 eV above the valence-band top. A carrier in a wide orbital is counted from its band edge there, and moves with it from r²SCAN to HSE06. The energy of so spread a hole depends on the cell. At its one k-point, the perfect crystal's highest filled level lies 0.10 eV below the valence-band top."]}, "run_times": {"this_property": ["Our DFT code, r²SCAN single point, 2 runs (16 atoms): 11 s (24 k-points) and 31 s (112 k-points) on 4 vCPUs (AMD EPYC).", "Our DFT code, r²SCAN single point with band energies, 3 runs (16 atoms, 72 k-points): from 9 s (bands at 32 k-points) to 17 s (bands at 95 k-points) on 16 vCPUs (AMD EPYC), summing to 36 s.", "Our DFT code, r²SCAN single point with band energies, 2 runs (16 atoms): 22 s (72 k-points, bands at 6 k-points) and 24 s (64 k-points, bands at 4 k-points) on 4 vCPUs (AMD EPYC).", "Our DFT code, HSE06 single point with band energies (16 atoms, 64 k-points, bands at 3 k-points): 3.3 min on 32 vCPUs (AMD EPYC).", "Our DFT code, HSE06 single point (16 atoms, 64 k-points): 2.2 min on 32 vCPUs (AMD EPYC).", "Our DFT code, r²SCAN DFPT Γ-point phonons, permittivity and Born charges with their ground state (16 atoms, 72 k-points, 200-point k-mesh for the density and further k-points of its own for the field's response): 6.0 min on 16 vCPUs (AMD EPYC).", "pydefect, finite-size charge corrections, 9 runs: 2 to 3 s each on 4 vCPUs (AMD EPYC), summing to 25 s.", "Its runs, timed or not, include those on the perfect crystal, and any on an element, but not those behind its hull of competing phases."]}}